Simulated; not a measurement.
{"formula": "HfTiPd6", "space_group": "P4/mmm", "property": "magnetic moments under pressure", "method": {"name": "r²SCAN, from cells of slightly less and more volume with the shape and atoms relaxed, at 0 K", "program": "dft", "known_error": "In our tests of r²SCAN on three strongly magnetic metals, the net moment's fall with pressure was within 12% of the measured one in two of them, but three times too small in YFe₂, and in 29 crystals whose d ln m/d ln V was 1 or more, another meta-GGA found no magnetic order in half, and typically differed by a factor of two in the rest."}, "notes": ["The values leave out spin–orbit coupling."], "caution": "The crystal's structure or ground state is in some doubt; see the notes after the results.", "structure": {"cell": {"a": 3.939, "c": 7.874}, "sites": [["Hf", "1a", 0, 0, 0], ["Ti", "1b", 0, 0, 0.5], ["Pd", "1c", 0.5, 0.5, 0], ["Pd", "1d", 0.5, 0.5, 0.5], ["Pd", "4i", 0, 0.5, 0.2551]], "relaxed_in": "r²SCAN", "starting_structure": "a calculated one from the Alexandria database"}, "values": {"log_moment_slope_with_log_volume": null, "hydrostatic_bulk_modulus_GPa": 195}, "ground_state": {"method": "r²SCAN", "program": "dft", "energy_above_hull_meV_per_atom": 12, "magnetic_order": "antiferromagnetic", "kind_of_order_is_decided_in_this_method": false}, "notes_on_the_results": {"notes": ["With 2% less and more volume (steps of 0.02 in ln V), and the shape and atoms relaxed, in the same magnetic order, the pressure changes by +4.11 and −3.71 GPa, which is a bulk modulus of 195 GPa. Each 1% of volume changes a by 0.33% and c by 0.33%.", "The moments are too weak for a slope, at 0.042 μB per atom. From the squeezed cell to the stretched one, the integral of the spin density's size is 0.039, 0.042 and 0.046 μB per atom.", "The remaining notes are on the crystal's structure and ground state.", "The magnetic order is undecided, since the lowest states are too close to rank with confidence. DFT often gives a metal weak moments that the real one lacks, so this one's may not be real."]}, "run_times": {"this_property": ["r²SCAN relaxation in a fixed cell, 5 runs (16 atoms, 392 k-points, spin-polarised): from 26 s (1 step) to 58 s (3 steps) on 16 vCPUs (AMD EPYC), summing to 3.4 min."]}}